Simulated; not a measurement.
{"material": "amorphous SiO₂/largely crystalline HfO₂ with an oxide layer of 50% Mg and 50% W, at 3.6×10¹⁴ cations/cm²", "family": "thinner and thicker dipole layers between amorphous silica and largely crystalline hafnia", "design": {"dopant": "Mg", "codopant": "W", "share": 50, "cations": 4}, "added_cations_1e14_per_cm2": {"Mg": 1.81, "W": 1.81}, "method": "Learned potentials made this structure. NEP89 quenched the two films, and PET-MAD relaxed them, and then, with every mass set to 25 u, melted the middle of the stack at 5000 K, held it at 3200 K for 4.5 ps, cooled it to 1400 K in 9 ps and then to 100 K, and relaxed it. r²SCAN at 500 eV (PAW, Γ point, dipole correction) then relaxed it for up to 12 steps, towards 0.12 eV/Å. Atoms tagged 0 stayed where the potentials put them, and those tagged 2 moved as one body. The undoped stacks' and crystalline oxides' values were calculated beforehand in the DFT code, with the same PAW files. A threshold shift is the vacuum step of a blank, which is the same stack with a layer of HfO₂, less this stack's. The blank's layer has as many cations as this one. What HSE06 adds to the blank is taken from a blank with eight. No cell was tested for whether bonds still join the silica to the hafnia.", "check_against_measurements": "At this dose the method failed its check. With La, Al and Y, mean shifts from the blank were 0.165 V off, where predicting no shift gives 0.166, though the three came out in the measured order. From the stack with no layer, which wasn't the check's zero, they were 0.05 V off. The measured values were interpolated or scaled from other doses, and the other elements and quantities are unchecked at this one. Measured with Mg alone, in other stacks: −0.2 V (Ritzenthaler et al., ICICDT 2015) and −0.5 V (Sato et al., VLSI Symposium 2008), both at unknown doses. No measured shift was compared for W.", "limits": "There is no silicon channel, gate metal or fixed charge, and the layer was put at the interface by hand. The potentials have no explicit long-range electrostatics. PET-MAD's energies favour large dipoles more than r²SCAN's do, so it probably exaggerates differences between layers. The slab's free faces can set its gap. The melt's height is fixed by an assumed volume for each oxide, which the added thickness mostly repeats.", "note": "This is one small glass. Its step scatters from glass to glass by 0.6 to 1.2 V, depending on the layer, so only the mean of many is a prediction. A state's shares are as the DFT code divides it among the atoms, and another division would give other shares.", "zero_of_the_shifts": "The blank only adds HfO₂ to HfO₂, which should shift nothing, yet its vacuum step lies 0.21 ± 0.05 V from that of the stack with no layer, for an unknown cause. So the zero of these shifts is unsure by about that much, and those from the blank were mostly more negative than the measured ones.", "threshold_shift_of_all_cells_V": {"mean": -0.209, "standard_error": 0.069, "cells": 128, "mean_from_the_stack_with_no_layer": 0.004}, "r2SCAN": {"vacuum_step_hafnia_less_silica_eV": -0.323, "slab_gap_eV": 3.169, "highest_filled_state_shares": {"O": 0.95, "Si": 0.0, "Hf": 0.05, "Mg": 0.0, "W": 0.0}, "lowest_empty_state_shares": {"O": 0.4, "Si": 0.0, "Hf": 0.08, "Mg": 0.0, "W": 0.52}, "threshold_shift_V": -1.187, "largest_force_left_eV_per_angstrom": 0.377, "dopants": {"Mg": {"effective_coordination_number": 4.21, "oxygen_bond_angstrom": 2.041, "share_of_its_oxygens_on_Si": 0.5, "share_of_its_oxygens_on_Hf": 0.62}, "W": {"effective_coordination_number": 4.37, "oxygen_bond_angstrom": 1.807, "share_of_its_oxygens_on_Si": 0.0, "share_of_its_oxygens_on_Hf": 0.78}}, "Si_O_Si_bridges": 45, "oxygens_on_one_Si": 6, "O_O_bonds": 0}, "structure_from_the_learned_potentials": {"cell_angstrom": [10.5, 10.5, 28.0], "elements": "O O O O O O Si O Si Si Si O O O O O Si Si Si O O O O O O Si Si Si O O O Si O O O O Si O O O O Si O O O O Si Si O O Si Si O O Si O O O O O Si Si Si Si O O O Si O O O Si O O Hf O O Hf O Hf O O O Hf O Hf O O O O Hf O Hf Hf Hf Hf O O O O O O Hf O O O Hf O Hf O O O O Hf O O Hf Hf O O O Hf O O Hf O Hf O O O Hf Hf O O O Hf Hf O O O O Hf O O Mg O O Mg O W W O O O O O", "tags": "101110011011010001010010011000100001011110010000100011110011111001010101211122122221221112212111211211222111121122221212211221122111221221112221111111111111", "positions_angstrom": [[7.712, 2.699, 9.745], [5.072, 6.774, 6.555], [5.837, 5.82, 9.849], [7.893, 4.608, 11.645], [1.204, 8.239, 12.002], [7.881, 7.636, 6.218], [1.552, 8.604, 6.56], [5.927, 8.321, 10.837], [4.231, 5.563, 9.896], [4.148, 9.952, 6.393], [8.357, 0.431, 11.909], [3.732, 6.925, 10.786], [2.979, 3.093, 6.462], [3.818, 0.498, 10.332], [3.766, 5.393, 8.285], [9.77, 1.144, 8.65], [4.413, 2.364, 6.694], [4.618, 8.006, 11.712], [8.202, 1.289, 9.053], [3.965, 4.203, 10.792], [1.189, 4.68, 8.044], [5.832, 3.13, 6.386], [1.791, 0.272, 12.141], [2.469, 7.542, 7.425], [9.342, 5.638, 5.497], [1.02, 6.663, 11.654], [3.378, 0.396, 11.863], [9.357, 4.074, 5.943], [6.7, 7.83, 8.409], [0.802, 9.751, 7.424], [1.192, 6.429, 10.035], [0.252, 5.694, 8.905], [4.373, 0.968, 5.845], [9.897, 6.681, 7.904], [2.63, 5.498, 5.962], [8.115, 6.961, 10.431], [3.447, 0.871, 8.847], [8.591, 2.056, 12.058], [0.647, 9.815, 9.974], [6.06, 2.876, 11.888], [9.975, 6.296, 12.0], [7.42, 2.819, 6.666], [1.883, 1.278, 8.664], [6.31, 4.668, 18.961], [0.444, 3.66, 5.855], [4.423, 2.023, 8.282], [1.805, 4.212, 6.587], [0.62, 0.262, 8.663], [7.348, 0.065, 13.093], [3.784, 10.035, 7.985], [9.432, 7.019, 6.364], [6.34, 7.835, 6.832], [4.426, 4.179, 13.463], [9.672, 4.893, 9.801], [6.647, 7.232, 9.874], [1.822, 5.725, 12.729], [8.34, 2.939, 5.257], [7.462, 1.465, 7.599], [5.039, 7.108, 13.024], [3.998, 9.414, 12.273], [4.502, 3.319, 12.097], [8.891, 5.668, 10.992], [5.924, 7.249, 14.483], [3.541, 6.37, 7.01], [8.438, 3.956, 7.341], [7.932, 0.215, 10.29], [2.795, 9.296, 5.687], [7.565, 3.072, 11.308], [5.598, 9.187, 6.268], [9.749, 10.121, 12.175], [0.24, 7.899, 5.821], [0.691, 9.719, 11.582], [7.686, 2.995, 20.724], [0.529, 10.272, 18.429], [10.05, 8.921, 17.431], [3.795, 8.381, 19.086], [7.686, 9.996, 20.725], [3.848, 1.241, 21.222], [0.002, 4.924, 16.159], [1.182, 6.49, 22.317], [7.73, 1.243, 22.682], [10.214, 6.492, 20.923], [10.214, 2.992, 20.925], [8.472, 5.34, 15.711], [2.477, 4.741, 22.693], [1.183, 2.99, 22.317], [3.386, 1.101, 19.023], [4.602, 7.369, 15.421], [8.644, 1.327, 19.054], [7.73, 4.742, 22.68], [6.437, 2.99, 22.311], [6.188, 1.57, 18.282], [9.1, 4.741, 21.209], [4.598, 1.152, 17.007], [0.7, 4.599, 14.276], [7.301, 10.28, 18.556], [0.036, 1.241, 22.738], [8.958, 6.935, 16.943], [8.826, 4.811, 19.052], [5.29, 1.24, 22.743], [2.191, 5.594, 15.284], [3.596, 6.304, 17.578], [1.183, 9.99, 22.318], [0.036, 4.742, 22.739], [2.436, 6.494, 20.736], [7.727, 3.774, 16.627], [1.52, 5.97, 17.141], [6.476, 8.371, 18.738], [2.405, 9.77, 18.637], [10.212, 9.99, 20.926], [1.299, 7.914, 17.557], [3.822, 4.091, 18.93], [4.961, 9.99, 20.93], [6.437, 6.489, 22.311], [2.477, 1.244, 22.694], [5.29, 8.239, 22.742], [4.888, 8.208, 17.369], [9.1, 1.241, 21.21], [3.508, 9.893, 16.952], [2.435, 2.995, 20.734], [7.687, 6.494, 20.724], [7.759, 6.65, 18.636], [0.318, 2.22, 17.296], [2.478, 8.243, 22.691], [3.849, 8.24, 21.22], [9.007, 8.337, 19.073], [7.165, 10.489, 15.118], [5.29, 4.74, 22.742], [7.729, 8.242, 22.679], [1.364, 4.62, 18.504], [7.744, 3.115, 18.584], [2.105, 2.823, 18.509], [0.036, 8.239, 22.739], [4.961, 2.99, 20.93], [6.177, 6.439, 17.287], [6.437, 9.989, 22.312], [9.1, 8.24, 21.209], [8.405, 10.003, 16.843], [6.738, 5.84, 14.649], [9.295, 4.81, 14.007], [4.961, 6.49, 20.928], [3.848, 4.74, 21.221], [2.435, 9.997, 20.735], [3.007, 2.354, 16.822], [3.544, 5.942, 13.96], [0.847, 2.576, 14.455], [5.939, 9.942, 16.846], [5.806, 3.464, 14.739], [5.761, 1.5, 15.292], [0.01, 1.517, 15.688], [4.913, 5.016, 17.792], [4.949, 4.027, 16.373], [0.461, 10.314, 15.711], [8.794, 1.473, 15.221], [3.774, 1.871, 12.431], [6.86, 8.527, 14.675]]}, "structure_after_r2SCAN": {"cell_angstrom": [10.5, 10.5, 28.0], "elements": "O O O O O O Si O Si Si Si O O O O O Si Si Si O O O O O O Si Si Si O O O Si O O O O Si O O O O Si O O O O Si Si O O Si Si O O Si O O O O O Si Si Si Si O O O Si O O O Si O O Hf O O Hf O Hf O O O Hf O Hf O O O O Hf O Hf Hf Hf Hf O O O O O O Hf O O O Hf O Hf O O O O Hf O O Hf Hf O O O Hf O O Hf O Hf O O O Hf Hf O O O Hf Hf O O O O Hf O O Mg O O Mg O W W O O O O O", "tags": "101110011011010001010010011000100001011110010000100011110011111001010101211122122221221112212111211211222111121122221212211221122111221221112221111111111111", "positions_angstrom": [[7.769, 2.718, 9.705], [5.072, 6.774, 6.555], [5.851, 5.814, 9.846], [7.823, 4.552, 11.611], [0.974, 8.216, 12.025], [7.881, 7.636, 6.218], [1.552, 8.604, 6.56], [5.915, 8.312, 10.832], [4.24, 5.558, 9.884], [4.148, 9.952, 6.393], [8.211, 0.374, 11.854], [3.694, 6.962, 10.633], [2.979, 3.093, 6.462], [3.775, 0.474, 10.328], [3.766, 5.393, 8.285], [9.77, 1.144, 8.65], [4.413, 2.364, 6.694], [4.551, 7.99, 11.633], [8.202, 1.289, 9.053], [3.939, 4.216, 10.786], [1.189, 4.68, 8.044], [5.832, 3.13, 6.386], [1.714, 0.235, 12.137], [2.469, 7.542, 7.425], [9.342, 5.638, 5.497], [0.985, 6.66, 11.639], [3.303, 0.372, 11.852], [9.357, 4.074, 5.943], [6.7, 7.83, 8.409], [0.802, 9.751, 7.424], [1.105, 6.5, 10.026], [0.252, 5.694, 8.905], [4.373, 0.968, 5.845], [9.897, 6.681, 7.904], [2.63, 5.498, 5.962], [8.128, 6.932, 10.499], [3.447, 0.871, 8.847], [8.504, 1.984, 12.018], [0.615, 9.808, 9.969], [5.978, 2.753, 11.671], [10.007, 5.984, 12.108], [7.42, 2.819, 6.666], [1.883, 1.278, 8.664], [5.643, 4.398, 18.852], [0.444, 3.66, 5.855], [4.423, 2.023, 8.282], [1.805, 4.212, 6.587], [0.62, 0.262, 8.663], [7.104, -0.003, 12.922], [3.784, 10.035, 7.985], [9.432, 7.019, 6.364], [6.34, 7.835, 6.832], [4.526, 4.102, 13.423], [9.671, 4.874, 9.786], [6.658, 7.229, 9.888], [1.861, 5.741, 12.622], [8.34, 2.939, 5.257], [7.462, 1.465, 7.599], [4.891, 7.013, 12.888], [3.917, 9.376, 12.226], [4.49, 3.264, 12.057], [8.855, 5.579, 10.99], [5.65, 7.248, 14.368], [3.541, 6.37, 7.01], [8.438, 3.956, 7.341], [7.857, 0.184, 10.216], [2.795, 9.296, 5.687], [7.508, 3.014, 11.267], [5.598, 9.187, 6.268], [9.619, 10.097, 12.137], [0.24, 7.899, 5.821], [0.578, 9.725, 11.579], [7.046, 2.97, 20.528], [-0.04, 10.25, 18.221], [9.537, 8.871, 17.214], [3.206, 8.361, 18.893], [7.045, 9.971, 20.528], [3.207, 1.216, 21.025], [-0.31, 5.973, 15.365], [0.542, 6.465, 22.12], [7.089, 1.218, 22.485], [9.574, 6.467, 20.726], [9.573, 2.967, 20.728], [8.164, 5.308, 15.538], [1.836, 4.716, 22.496], [0.542, 2.965, 22.12], [2.802, 1.1, 18.825], [4.281, 7.292, 15.237], [8.097, 1.288, 18.878], [7.089, 4.718, 22.483], [5.796, 2.965, 22.114], [5.662, 1.53, 18.082], [8.459, 4.716, 21.012], [4.075, 1.131, 16.803], [0.381, 4.701, 13.938], [6.786, 10.23, 18.354], [-0.604, 1.216, 22.541], [8.347, 6.971, 16.797], [8.185, 4.8, 18.839], [4.65, 1.215, 22.546], [1.994, 5.096, 15.13], [3.167, 6.318, 17.345], [0.542, 9.965, 22.121], [-0.605, 4.717, 22.542], [1.796, 6.469, 20.539], [7.243, 3.748, 16.418], [1.204, 6.032, 16.764], [5.908, 8.356, 18.571], [1.843, 9.769, 18.417], [9.572, 9.965, 20.729], [0.834, 7.957, 17.293], [3.087, 4.166, 18.756], [4.32, 9.966, 20.733], [5.796, 6.464, 22.114], [1.836, 1.219, 22.497], [4.649, 8.214, 22.546], [4.364, 8.181, 17.23], [8.459, 1.216, 21.013], [3.02, 9.87, 16.758], [1.794, 2.97, 20.537], [7.047, 6.469, 20.527], [7.229, 6.679, 18.457], [-0.307, 2.273, 17.064], [1.837, 8.218, 22.494], [3.208, 8.215, 21.023], [8.43, 8.389, 18.871], [6.76, 10.504, 14.96], [4.649, 4.715, 22.545], [7.088, 8.217, 22.482], [0.671, 4.605, 17.903], [7.194, 3.038, 18.394], [1.474, 2.825, 18.257], [-0.605, 8.214, 22.542], [4.32, 2.965, 20.733], [5.623, 6.317, 17.25], [5.796, 9.964, 22.115], [8.46, 8.215, 21.012], [7.946, 10.032, 16.644], [6.526, 5.889, 14.568], [8.924, 4.3, 14.058], [4.32, 6.465, 20.731], [3.207, 4.715, 21.024], [1.794, 9.972, 20.538], [2.414, 2.275, 16.648], [3.427, 5.706, 13.934], [0.5, 2.642, 14.287], [5.458, 9.906, 16.661], [5.749, 3.382, 14.884], [5.331, 1.449, 15.132], [-0.466, 1.586, 15.425], [4.375, 4.892, 17.674], [4.457, 3.824, 16.297], [0.033, 10.401, 15.466], [8.316, 1.491, 14.937], [3.693, 1.854, 12.396], [6.539, 8.539, 14.523]]}, "run_times": ["melt and quench of 2 cells with the learned potential PET-MAD, 64 runs (156 atoms): 2,168 to 6,032 s each on 4 vCPUs (AMD EPYC, Intel Xeon).", "r²SCAN relaxation, 128 runs (156 atoms): 76 to 901 s each on 16 vCPUs (AMD EPYC, Intel Xeon).", "HSE06 single point, 4 runs (156 atoms): 387 to 695 s each on 16 vCPUs (AMD EPYC)."]}